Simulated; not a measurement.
{"formula": "C6H9ClN2O2", "space_group": "C2/c", "property": "electric field gradients and quadrupole couplings", "method": {"name": "r²SCAN+rVV10", "program": "dft", "known_error": "In our tests on 74 crystals, 83 quadrupole couplings of various elements lay typically 10% from the measured ones, and within 25% four times in five, though small ones can be far off."}, "notes": ["The gradients are for atoms at rest. Vzz is the tensor's principal value of largest size. A coupling is the size of eQVzz/h, for the isotope's tabulated quadrupole moment Q (Stone, IAEA, INDC(NDS)-0833, 2021). A site's number counts its element's sites in the structure's order.", "Our tests had no ²H, and no ¹⁴N in a molecule. Where water or a CH₃, NH₃ or NH₄ group turns, a measured coupling is an average, and can be far smaller.", "The remaining notes are on the crystal's structure and ground state.", "In a crystal of molecules, the gap in r²SCAN+rVV10 was typically 35 to 45% narrower than by G₀W₀ in our tests."], "caution": "Some of these results are doubtful; see the notes after them.", "structure": {"cell": {"a": 21.05, "b": 6.462, "c": 12.759, "beta": 125.91}, "sites": [["C", "8f", 0.0288, 0.096, 0.1531], ["C", "8f", 0.0291, 0.3948, 0.4058], ["C", "8f", 0.0466, 0.1911, 0.4202], ["C", "8f", 0.0859, 0.4324, 0.9637], ["C", "8f", 0.1283, 0.11, 0.4989], ["C", "8f", 0.1851, 0.2888, 0.5353], ["H", "8f", 0.0686, 0.3107, 0.001], ["H", "8f", 0.0951, 0.3651, 0.8948], ["H", "8f", 0.0971, 0.1446, 0.7233], ["H", "8f", 0.1377, 0.0029, 0.9453], ["H", "8f", 0.142, 0.0317, 0.5861], ["H", "8f", 0.1609, 0.4417, 0.6512], ["H", "8f", 0.1851, 0.3344, 0.453], ["H", "8f", 0.2064, 0.4111, 0.1058], ["H", "8f", 0.2444, 0.2495, 0.6176], ["O", "8f", 0.0401, 0.1065, 0.6683], ["O", "8f", 0.0486, 0.4278, 0.168], ["N", "8f", 0.0866, 0.2318, 0.2062], ["N", "8f", 0.1619, 0.4785, 0.5727], ["Cl", "8f", 0.2014, 0.2825, 0.8285]], "relaxed_in": "r²SCAN+rVV10", "starting_structure": "a measured one from the Crystallography Open Database"}, "values": {"sites": {"C1": {"Vzz_1e21_V_per_m2": -2.29, "asymmetry": 0.32}, "C2": {"Vzz_1e21_V_per_m2": -3.09, "asymmetry": 0.42}, "C3": {"Vzz_1e21_V_per_m2": -0.99, "asymmetry": 0.69}, "C4": {"Vzz_1e21_V_per_m2": 3.52, "asymmetry": 0.46}, "C5": {"Vzz_1e21_V_per_m2": 1.11, "asymmetry": 0.84}, "C6": {"Vzz_1e21_V_per_m2": 3.92, "asymmetry": 0.3}, "H1": {"Vzz_1e21_V_per_m2": 2.71, "asymmetry": 0.04, "isotope": "2H", "quadrupole_coupling_size_MHz": 0.187, "highest_NQR_line_MHz": 0.142}, "H2": {"Vzz_1e21_V_per_m2": 2.58, "asymmetry": 0.06, "isotope": "2H", "quadrupole_coupling_size_MHz": 0.178, "highest_NQR_line_MHz": 0.136}, "H3": {"Vzz_1e21_V_per_m2": 2.79, "asymmetry": 0.13, "isotope": "2H", "quadrupole_coupling_size_MHz": 0.193, "highest_NQR_line_MHz": 0.151}, "H4": {"Vzz_1e21_V_per_m2": 2.7, "asymmetry": 0.03, "isotope": "2H", "quadrupole_coupling_size_MHz": 0.186, "highest_NQR_line_MHz": 0.141}, "H5": {"Vzz_1e21_V_per_m2": 2.67, "asymmetry": 0.03, "isotope": "2H", "quadrupole_coupling_size_MHz": 0.185, "highest_NQR_line_MHz": 0.14}, "H6": {"Vzz_1e21_V_per_m2": 2.54, "asymmetry": 0.02, "isotope": "2H", "quadrupole_coupling_size_MHz": 0.176, "highest_NQR_line_MHz": 0.132}, "H7": {"Vzz_1e21_V_per_m2": 2.63, "asymmetry": 0.08, "isotope": "2H", "quadrupole_coupling_size_MHz": 0.182, "highest_NQR_line_MHz": 0.14}, "H8": {"Vzz_1e21_V_per_m2": 2.26, "asymmetry": 0.04, "isotope": "2H", "quadrupole_coupling_size_MHz": 0.156, "highest_NQR_line_MHz": 0.119}, "H9": {"Vzz_1e21_V_per_m2": 2.65, "asymmetry": 0.07, "isotope": "2H", "quadrupole_coupling_size_MHz": 0.183, "highest_NQR_line_MHz": 0.14}, "O1": {"Vzz_1e21_V_per_m2": 14.9, "asymmetry": 0.6, "isotope": "17O", "quadrupole_coupling_size_MHz": 9.24, "highest_NQR_line_MHz": 2.61}, "O2": {"Vzz_1e21_V_per_m2": 17.7, "asymmetry": 0.46, "isotope": "17O", "quadrupole_coupling_size_MHz": 10.9, "highest_NQR_line_MHz": 3.16}, "N1": {"Vzz_1e21_V_per_m2": 13.1, "asymmetry": 0.25, "isotope": "14N", "quadrupole_coupling_size_MHz": 6.46, "highest_NQR_line_MHz": 5.26}, "N2": {"Vzz_1e21_V_per_m2": -2.71, "asymmetry": 0.99, "isotope": "14N", "quadrupole_coupling_size_MHz": 1.34, "highest_NQR_line_MHz": 1.34}, "Cl": {"Vzz_1e21_V_per_m2": 2.3, "asymmetry": 0.97, "isotope": "35Cl", "quadrupole_coupling_size_MHz": 4.55, "highest_NQR_line_MHz": 2.61}}}, "ground_state": {"method": "r²SCAN+rVV10", "program": "dft", "energy_above_hull_meV_per_atom": 275, "magnetic_order": "none"}, "notes_on_the_results": {"notes": ["By Löwdin's projections, Cl's p orbital along the axis of Vzz holds 1.84 electrons, and the two across it 1.90 each on average. These counts move charge from anions to cations, so they compare only between sites with like neighbours, and to about 0.03 electron. In our tests an imbalance of under 0.2 electron followed the gradient poorly.", "Where the asymmetry is near 1, Vzz's sign and axis say little.", "The remaining notes are on the crystal's structure and ground state.", "Its volume ends 8% smaller than in the measured structure from which it began. The calculation leaves out thermal and zero-point expansion.", "The crystal's relaxation began in space group P-1 with 80 atoms in the primitive cell, and ended within 0.03 Å of the higher symmetry of space group C2/c.", "Another structure of this formula, a measured one (COD 7214292) in space group Pca2_1, made of separate Cl and C₆H₉O₂N₂ groups whose atoms are bonded differently, lies 65 meV per atom below the crystal."]}, "run_times": {"this_property": ["r²SCAN+rVV10 single point with electric field gradients (80 atoms, 64 k-points): 33 s on 16 vCPUs (AMD EPYC).", "r²SCAN+rVV10 single point (80 atoms, 64 k-points): 41 s on 16 vCPUs (AMD EPYC).", "Together these used 20 vCPU-minutes."]}}